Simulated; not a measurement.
{"formula": "Ca3Fe2W2O12", "space_group": "Pm", "property": "band gap and magnetic moments under pressure", "method": {"name": "r²SCAN+U (U = 2.5 eV on Fe and 3 eV on W), from cells of slightly less and more volume with the shape and atoms relaxed, at 0 K", "program": "dft", "known_error": "In our tests of r²SCAN on nine mostly stiff crystals without moments, the gap's dE/d ln V was on average 1.0 eV from the measured one and its dE/dP 7 meV per GPa, though a soft crystal's error per GPa can be many times that, and those tests say nothing of a magnet's slopes."}, "notes": ["The slopes leave out spin–orbit coupling, which can change them.", "The remaining notes are on the crystal's structure and ground state.", "In our tests on oxides, the gap in r²SCAN with a U missed measured ones by 0.5 eV on average, and was about as often too wide as too narrow.", "r²SCAN+U can choose the wrong magnetic order, or give one to a crystal that really has none."], "caution": "Some of these results are doubtful; see the notes after them.", "values": {"gap_slope_with_pressure_meV_per_GPa": null, "gap_slope_with_log_volume_eV": null, "least_direct_gap_slope_with_log_volume_eV": null, "log_moment_slope_with_log_volume": 0.05, "hydrostatic_bulk_modulus_GPa": 165}, "structure": {"cell": {"a": 5.443, "b": 5.454, "c": 7.653, "beta": 90.16}, "sites": [["Ca", "1a", 0, 0, 0], ["Ca", "1a", 0.0213, 0, 0.4993], ["Ca", "1b", 0.5023, 0.5, 0.5037], ["Fe", "1a", 0.512, 0, 0.2527], ["Fe", "1b", 0.0151, 0.5, 0.7502], ["W", "1a", 0.5166, 0, 0.7613], ["W", "1b", 0.0151, 0.5, 0.2412], ["O", "1a", 0.4263, 0, 0.9959], ["O", "1a", 0.5966, 0, 0.5086], ["O", "1b", 0.0936, 0.5, 0.0087], ["O", "1b", 0.9277, 0.5, 0.4971], ["O", "2c", 0.2618, 0.2554, 0.3051], ["O", "2c", 0.2706, 0.242, 0.7018], ["O", "2c", 0.7675, 0.2366, 0.7911], ["O", "2c", 0.7886, 0.2424, 0.2167]], "relaxed_in": "r²SCAN+U (U = 2.5 eV on Fe and 3 eV on W)", "starting_structure": "a calculated one from the Alexandria database"}, "ground_state": {"method": "r²SCAN+U", "program": "dft", "energy_above_hull_meV_per_atom": 70, "band_gap_eV": 2.52, "band_gap_with_spin_orbit_eV": 2.5, "magnetic_order": "antiferromagnetic"}, "notes_on_the_results": {"notes": ["With 2% less and more volume (steps of 0.02 in ln V), and the shape and atoms relaxed, in the same magnetic order, the pressure changes by +3.44 and −3.16 GPa, which is a bulk modulus of 165 GPa. Each 1% of volume changes a by 0.26%, b by 0.34% and c by 0.39%, and the angles too.", "The r²SCAN+U gap changes by −4 meV when squeezed and by −23 meV when stretched. Those make no single slope. The squeezed side alone gives a dE/d ln V of 0.21 eV and the stretched side −1.13, and neither counts as a result.", "The least direct gap changes by +13 meV when squeezed and by −62 meV when stretched. Those make no single slope. The squeezed side alone gives a dE/d ln V of −0.63 eV and the stretched side −3.11, and neither counts as a result.", "The integral of the spin density's size, which is 0.52 μB per atom, changes by −0.10% when squeezed and by +0.10% when stretched, so d ln m/d ln V is 0.05.", "A small strain leads to a lower energy, so the structure may be unstable, and these results are for it with its symmetry kept.", "The remaining notes are on the crystal's structure and ground state.", "Learned potentials relaxed some other structures of this formula and put them higher, and DFT didn't calculate them, so one may still be lower."]}, "run_times": {"this_property": ["r²SCAN+U relaxation in a fixed cell, 7 runs (38 atoms, 96 k-points, spin-polarised): from 2.3 min (3 steps) to 4.3 min (6 steps) on 16 vCPUs (AMD EPYC), summing to 23 min.", "r²SCAN+U single point with band energies, 3 runs (38 atoms, 96 k-points, bands at 36 k-points, spin-polarised): 78 s to 1.8 min each on 16 vCPUs (AMD EPYC), summing to 4.8 min.", "Together these used 7.5 vCPU-hours."]}}